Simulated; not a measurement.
{"film": "organosilicate glass (SiCOH) with two methyl groups to three Si", "gas": "H₂", "bond": "Si–O", "reaction": "Si–O + H₂ → Si–H + H–O", "method": "Plane-wave PAW DFT in VASP 6.6.1, at Γ, in fixed periodic cells with one molecule and no spin. The learned potential PET-MAD, with D3(BJ), proposed paths from each bond's roomiest sides, chose the bonds that DFT repeats, and chose the optimiser's steps. r²SCAN+rVV10 converged every minimum and saddle on its own forces at 400 eV, and relaxed down both sides of each saddle. Vibrations, and the energies that an outcome or a doubt quotes, are also at those settings. The other energies are single points at those structures, at 600 eV and with harder PAW datasets for most non-metals, in r²SCAN+rVV10, r²SCAN, rev-vdW-DF2 and PBE0-D3(BJ), of which the last three may prefer other structures. The top and the products were also tried as a triplet and with opposed spins, in r²SCAN+rVV10.", "cells": "The film is modelled by 5 periodic cells, with no surface, which were chosen from 12 for a low energy and a wide gap. Each was built from chosen groups, with no dangling bond, by Wooten, Winer and Weaire's bond switching on our own rough springs, at a chosen 1.45 g/cm³, so its chemistry is assumed, and a deposited film has more defects. The learned potential PET-MAD-S 1.6 then relaxed each, with or without a brief anneal, and kept whichever of 50 or more local disturbances lowered it, and r²SCAN+rVV10 relaxed it to zero stress. This record uses 3 of them, with their atoms relaxed again in VASP.", "atoms_in_a_cell": {"Si": 27, "C": 18, "O": 45, "H": 54}, "check_against_measurements": "These reactions missed our check against the literature, which is thin, and covers only H₂O and H₂ at Si–O, Ge–O, Si–Si and Si–N. With zero-point energies, r²SCAN+rVV10's lowest energies of reaction were 0.5 to 1.6 eV under four measured enthalpies, in silica, a sodium silicate and amorphous silicon, with one sign right. That mean error of 1.1 eV, or 530% of their size, misses both our first mark of 35% and the looser 0.3 eV that replaced it. Looking afterwards, we found each measured value between our lowest and typical ones, so these quickly made cells' most strained bonds are probably weaker than those that such measurements see. Only two of three measured orders were right, as H₂ came out harder to free from silicon than from its nitride. Two barriers met their mark of 25% on average, which says little: H₂'s release from silicon was 36% too high, and SiO₂'s typical barrier for H₂O matched a value that a model only extrapolates from the growth of cracks.", "known_errors": "In 14 such reactions of small molecules, all four functionals put the top too low against CCSD(T), by 0.16 to 0.23 eV on average (12 to 18%). So their agreement doesn't bound the error, and a rate may be 10³ to 10⁴ times too high at 25 °C, though tunnelling would raise the true one. Their energies of reaction were 0.03 to 0.05 eV off (4 to 8%). At 26 bonds in films, none of them a sulphide or selenide, our second DFT code agreed in r²SCAN+rVV10 to about 0.01 eV (1 to 2%). So did a 2×2×2 mesh, but for In₂O₃ and silicon's Si–Si, where it was 0.05 to 0.08 eV higher (3 to 13%). The search can miss the molecule's lowest pose near a bond, which leaves a barrier too low. The rest is by the learned potential. In a cell twice as wide, tops moved by 0.05 eV on average (3%) and products by 0.08 eV (13%), mostly down. The choice of random bonds leaves a typical value unsure by about 0.2 eV (11% of a top, and 27% of an energy of reaction), and a lowest value depends on these cells' few most strained bonds. In eight cases of silicon's compounds with no metal, a search with twice the effort moved no lowest or median top or energy of reaction by over 0.07 eV (7% of their mean size).", "definitions": "The molecule H–Y splits across one of the film's bonds M–X, to give M–Y and X–H. Here M is Si, X is O, and Y is the molecule's other H. Energies over the free gas include the strain of making room in a cell of fixed volume, which a surface would spare, and which can outweigh the bonds' own energies in a dense film or for a large molecule. The molecule reacts alone, inside the film. A second molecule, a surface, a charge or a radical can lower the barrier greatly. Other reactions, as where H goes to an atom that isn't bonded to M, weren't searched, and may be easier or end lower. These products too may lie lower once they have moved further apart. The top is the path's highest saddle, and the barrier counts from the lowest minimum found before it, which is usually the intact molecule near the bond or bound to M. Its way through the film to that minimum isn't included, and may be the slower step. The potential also proposed other forms of the molecule and of the products near the path's two ends, and the ways between those and the path weren't followed. The energy of reaction is that of the products' lowest form found. Where the film relaxed lower once the gas was taken away, energies count from that. Rates are for one bond, by harmonic transition-state theory, with no tunnelling or back reaction. Only the molecule, M, X and X's own H vibrate, none more softly than 60 cm⁻¹. A prefactor goes with the barrier as given, and so holds the zero-point term. The rate at 1 bar is the rate once there times the chance that a molecule is there, in equilibrium with an ideal gas, and free energies have each gas at 1 bar. The film needn't last at these temperatures.", "search": "The cells have 270 such bonds. The potential searched 24 at random, and 24 more whose tops or products were their cell's lowest in a quicker look at the rest. At the random ones it found a saddle at 24. Those counts aren't DFT's.", "summary_eV": {"the lowest top over the free gas": {"r²SCAN+rVV10": 2.42, "r²SCAN": 2.5, "rev-vdW-DF2": 2.35, "PBE0-D3(BJ)": 2.36}, "the barrier at the bond with the lowest top": {"r²SCAN+rVV10": 2.36, "r²SCAN": 2.37, "rev-vdW-DF2": 2.28, "PBE0-D3(BJ)": 2.33}, "the lowest energy of reaction": {"r²SCAN+rVV10": 0.84, "r²SCAN": 0.93, "rev-vdW-DF2": 0.8, "PBE0-D3(BJ)": 0.76}, "a typical top over the free gas": {"r²SCAN+rVV10": 2.71, "r²SCAN": 2.81, "rev-vdW-DF2": 2.62, "PBE0-D3(BJ)": 2.66, "note": "It's over 3 bonds."}, "a typical barrier": {"r²SCAN+rVV10": 2.79, "r²SCAN": 2.81, "rev-vdW-DF2": 2.71, "PBE0-D3(BJ)": 2.76, "note": "It's over 3 bonds."}, "a typical energy of reaction": {"r²SCAN+rVV10": 1.21, "r²SCAN": 1.3, "rev-vdW-DF2": 1.15, "PBE0-D3(BJ)": 1.11, "note": "It's over 3 bonds."}}, "methods_agree_on": {"the sign of the lowest energy of reaction": true, "the sign of a typical energy of reaction": true, "the order of the bonds' tops": true, "the order of their energies of reaction": true}, "bonds": [{"cell": 2, "atoms_M_and_X": [7, 58], "chosen_for": "being typical", "outcome": "The path has one saddle.", "over_the_free_gas_and_the_bare_film_eV": {"before the top": {"r²SCAN+rVV10": -0.06, "r²SCAN": 0.01, "rev-vdW-DF2": -0.06, "PBE0-D3(BJ)": -0.08}, "top": {"r²SCAN+rVV10": 2.74, "r²SCAN": 2.82, "rev-vdW-DF2": 2.63, "PBE0-D3(BJ)": 2.67}, "products": {"r²SCAN+rVV10": 1.17, "r²SCAN": 1.25, "rev-vdW-DF2": 1.09, "PBE0-D3(BJ)": 1.08}}, "barrier_eV": {"r²SCAN+rVV10": 2.8, "r²SCAN": 2.81, "rev-vdW-DF2": 2.7, "PBE0-D3(BJ)": 2.75}, "r²SCAN+rVV10": {"zero-point_energies_to_add_eV": {"before the top": 0.05, "top": 0.12, "products": 0.23}, "top's_imaginary_wavenumber_with_the_rest_of_the_film_held_per_cm": 596, "bare_film": {"M's_neighbours_Å": "O 1.62, O 1.64, O 1.64, C 1.84", "X's_neighbours_Å": "Si 1.64, Si 1.64", "angles_at_X_from_M_degrees": [138], "distances_Å": {"M–X": 1.64}, "Bader_charges": {"M": 3.15, "X": -1.65}, "gap_at_Γ_eV": {"r²SCAN+rVV10": 6.23, "PBE0-D3(BJ)": 7.97}}, "before the top": {"distances_Å": {"M–X": 1.64, "M–Y": 3.72, "Y–H": 0.74, "X–H": 3.22}, "Bader_charges": {"M": 3.15, "X": -1.65, "Y": 0.02, "H": -0.02}, "Y's_neighbours_Å": "H 0.74", "gap_at_Γ_eV": {"r²SCAN+rVV10": 6.28, "PBE0-D3(BJ)": 8.02}}, "top": {"distances_Å": {"M–X": 1.9, "M–Y": 1.67, "Y–H": 1.24, "X–H": 1.06}, "Bader_charges": {"M": 3.08, "X": -1.55, "Y": -0.62, "H": 0.58}, "gap_at_Γ_eV": {"r²SCAN+rVV10": 5.08, "PBE0-D3(BJ)": 6.71}}, "products": {"distances_Å": {"M–X": 3.67, "M–Y": 1.49, "Y–H": 1.87, "X–H": 0.97}, "Bader_charges": {"M": 3.02, "X": -1.46, "Y": -0.69, "H": 0.64}, "Y's_neighbours_Å": "Si 1.49", "gap_at_Γ_eV": {"r²SCAN+rVV10": 6.28, "PBE0-D3(BJ)": 8.03}}, "atoms_about_M_at_the_top_Å": "Si(M) 0.00 0.00 0.00; O -0.86 -0.90 1.07; H(Y) 0.66 -1.42 -0.57; O -0.13 1.48 0.80; C -0.72 0.37 -1.66; O(X) 1.89 0.18 -0.02; H(H) 1.72 -0.80 -0.41; H 0.04 0.90 -2.25; H -0.95 -0.56 -2.19; H -1.61 1.00 -1.63; Si 3.22 1.19 -0.20; H 2.06 -2.95 0.60; O 2.64 2.68 -0.28; O 4.16 0.95 1.10; H 3.05 -3.15 -0.85; C 4.07 0.69 -1.75; H 4.20 -0.40 -1.76", "rates": {"25 °C": {"log10_prefactor_per_s": 10.3, "log10_rate_once_there_per_s": -36.9, "log10_rate_at_1_bar_per_s": -40.8, "its_range_over_the_methods": [-42.2, -39.0], "free_energy_of_reaction_eV": 1.7}, "400 °C": {"log10_prefactor_per_s": 10.4, "log10_rate_once_there_per_s": -10.6, "log10_rate_at_1_bar_per_s": -14.4, "its_range_over_the_methods": [-15.0, -13.6], "free_energy_of_reaction_eV": 2.16}, "900 °C": {"log10_prefactor_per_s": 10.2, "log10_rate_once_there_per_s": -1.8, "log10_rate_at_1_bar_per_s": -5.4, "its_range_over_the_methods": [-5.8, -5.0], "free_energy_of_reaction_eV": 2.76}}}}, {"cell": 3, "atoms_M_and_X": [5, 79], "chosen_for": "low products", "outcome": "The path has one saddle.", "over_the_free_gas_and_the_bare_film_eV": {"before the top": {"r²SCAN+rVV10": -0.09, "r²SCAN": -0.03, "rev-vdW-DF2": -0.12, "PBE0-D3(BJ)": -0.12}, "top": {"r²SCAN+rVV10": 2.47, "r²SCAN": 2.55, "rev-vdW-DF2": 2.38, "PBE0-D3(BJ)": 2.43}, "products": {"r²SCAN+rVV10": 0.84, "r²SCAN": 0.93, "rev-vdW-DF2": 0.8, "PBE0-D3(BJ)": 0.76}}, "barrier_eV": {"r²SCAN+rVV10": 2.56, "r²SCAN": 2.58, "rev-vdW-DF2": 2.5, "PBE0-D3(BJ)": 2.55}, "r²SCAN+rVV10": {"zero-point_energies_to_add_eV": {"before the top": 0.03, "top": 0.11, "products": 0.24}, "top's_imaginary_wavenumber_with_the_rest_of_the_film_held_per_cm": 903, "bare_film": {"M's_neighbours_Å": "O 1.62, O 1.63, O 1.64, C 1.83", "X's_neighbours_Å": "Si 1.63, Si 1.64", "angles_at_X_from_M_degrees": [140], "distances_Å": {"M–X": 1.63}, "Bader_charges": {"M": 3.15, "X": -1.65}, "gap_at_Γ_eV": {"r²SCAN+rVV10": 6.12, "PBE0-D3(BJ)": 7.88}}, "before the top": {"distances_Å": {"M–X": 1.63, "M–Y": 4.32, "Y–H": 0.75, "X–H": 4.89}, "Bader_charges": {"M": 3.15, "X": -1.65, "Y": -0.03, "H": 0.03}, "Y's_neighbours_Å": "H 0.75", "gap_at_Γ_eV": {"r²SCAN+rVV10": 6.18, "PBE0-D3(BJ)": 7.97}}, "top": {"distances_Å": {"M–X": 1.87, "M–Y": 1.71, "Y–H": 1.19, "X–H": 1.09}, "Bader_charges": {"M": 3.07, "X": -1.55, "Y": -0.6, "H": 0.56}, "gap_at_Γ_eV": {"r²SCAN+rVV10": 5.22, "PBE0-D3(BJ)": 6.86}}, "products": {"distances_Å": {"M–X": 3.9, "M–Y": 1.48, "Y–H": 2.84, "X–H": 0.97}, "Bader_charges": {"M": 3.01, "X": -1.47, "Y": -0.67, "H": 0.65}, "Y's_neighbours_Å": "Si 1.48", "gap_at_Γ_eV": {"r²SCAN+rVV10": 6.18, "PBE0-D3(BJ)": 7.96}}, "atoms_about_M_at_the_top_Å": "Si(M) 0.00 0.00 0.00; O -0.48 -0.83 -1.34; O 1.06 1.13 -0.62; H(Y) -1.30 -0.60 0.94; C 1.15 -0.97 1.09; O(X) -1.23 1.37 0.29; H(H) -1.70 0.50 0.76; H 0.77 -2.00 1.15; H 1.15 -0.57 2.12; H 2.18 -0.95 0.72; Si -1.87 2.76 -0.45; H -0.26 1.62 2.96; O -1.28 2.83 -1.95; H -3.83 -0.27 1.07; H -1.06 -2.18 3.32; O -3.46 2.54 -0.48; C -1.44 4.23 0.55; H -4.02 1.10 2.18; C -4.48 0.57 1.34", "rates": {"25 °C": {"log10_prefactor_per_s": 9.3, "log10_rate_once_there_per_s": -33.9, "log10_rate_at_1_bar_per_s": -35.9, "its_range_over_the_methods": [-37.3, -34.4], "free_energy_of_reaction_eV": 1.37}, "400 °C": {"log10_prefactor_per_s": 9.2, "log10_rate_once_there_per_s": -9.9, "log10_rate_at_1_bar_per_s": -12.2, "its_range_over_the_methods": [-12.9, -11.6], "free_energy_of_reaction_eV": 1.84}, "900 °C": {"log10_prefactor_per_s": 9.1, "log10_rate_once_there_per_s": -1.9, "log10_rate_at_1_bar_per_s": -4.2, "its_range_over_the_methods": [-4.5, -3.8], "free_energy_of_reaction_eV": 2.45}}}}, {"cell": 3, "atoms_M_and_X": [7, 62], "chosen_for": "being typical", "outcome": "The path has one saddle.", "over_the_free_gas_and_the_bare_film_eV": {"before the top": {"r²SCAN+rVV10": -0.09, "r²SCAN": -0.01, "rev-vdW-DF2": -0.1, "PBE0-D3(BJ)": -0.11}, "top": {"r²SCAN+rVV10": 2.72, "r²SCAN": 2.82, "rev-vdW-DF2": 2.63, "PBE0-D3(BJ)": 2.68}, "products": {"r²SCAN+rVV10": 1.17, "r²SCAN": 1.27, "rev-vdW-DF2": 1.13, "PBE0-D3(BJ)": 1.07}}, "barrier_eV": {"r²SCAN+rVV10": 2.8, "r²SCAN": 2.83, "rev-vdW-DF2": 2.73, "PBE0-D3(BJ)": 2.79}, "r²SCAN+rVV10": {"zero-point_energies_to_add_eV": {"before the top": 0.06, "top": 0.14, "products": 0.24}, "top's_imaginary_wavenumber_with_the_rest_of_the_film_held_per_cm": 437, "bare_film": {"M's_neighbours_Å": "O 1.62, O 1.63, O 1.64, C 1.84", "X's_neighbours_Å": "Si 1.63, Si 1.64", "angles_at_X_from_M_degrees": [134], "distances_Å": {"M–X": 1.64}, "Bader_charges": {"M": 3.15, "X": -1.64}, "gap_at_Γ_eV": {"r²SCAN+rVV10": 6.12, "PBE0-D3(BJ)": 7.88}}, "before the top": {"distances_Å": {"M–X": 1.64, "M–Y": 4.0, "Y–H": 0.75, "X–H": 3.83}, "Bader_charges": {"M": 3.15, "X": -1.64, "Y": 0.0, "H": 0.0}, "Y's_neighbours_Å": "H 0.75", "gap_at_Γ_eV": {"r²SCAN+rVV10": 6.16, "PBE0-D3(BJ)": 7.94}}, "top": {"distances_Å": {"M–X": 1.92, "M–Y": 1.65, "Y–H": 1.25, "X–H": 1.07}, "Bader_charges": {"M": 3.07, "X": -1.52, "Y": -0.63, "H": 0.57}, "gap_at_Γ_eV": {"r²SCAN+rVV10": 4.97, "PBE0-D3(BJ)": 6.61}}, "products": {"distances_Å": {"M–X": 3.97, "M–Y": 1.47, "Y–H": 1.85, "X–H": 0.97}, "Bader_charges": {"M": 3.01, "X": -1.45, "Y": -0.68, "H": 0.63}, "Y's_neighbours_Å": "Si 1.47", "gap_at_Γ_eV": {"r²SCAN+rVV10": 6.04, "PBE0-D3(BJ)": 7.76}}, "atoms_about_M_at_the_top_Å": "Si(M) 0.00 0.00 0.00; O -0.10 -1.64 0.00; H(Y) 0.55 -0.04 -1.56; O -1.02 0.29 1.31; C 1.55 0.88 0.54; H(H) -0.52 0.57 -1.76; O(X) -1.28 0.93 -1.10; H 1.46 1.93 0.25; H 2.43 0.48 0.03; H 1.72 0.86 1.63; Si -1.71 2.53 -1.38; H -1.33 -1.58 -2.97; H 0.32 -2.20 -2.93; C -0.71 -2.44 -2.67; O -1.78 3.34 0.00; O -0.45 3.11 -2.23; H -3.76 -0.20 -1.49; C -3.31 2.58 -2.28", "rates": {"25 °C": {"log10_prefactor_per_s": 10.1, "log10_rate_once_there_per_s": -37.3, "log10_rate_at_1_bar_per_s": -40.7, "its_range_over_the_methods": [-42.4, -39.2], "free_energy_of_reaction_eV": 1.7}, "400 °C": {"log10_prefactor_per_s": 10.2, "log10_rate_once_there_per_s": -10.8, "log10_rate_at_1_bar_per_s": -14.4, "its_range_over_the_methods": [-15.2, -13.7], "free_energy_of_reaction_eV": 2.15}, "900 °C": {"log10_prefactor_per_s": 10.0, "log10_rate_once_there_per_s": -2.0, "log10_rate_at_1_bar_per_s": -5.5, "its_range_over_the_methods": [-5.9, -5.1], "free_energy_of_reaction_eV": 2.75}}}}, {"cell": 3, "atoms_M_and_X": [9, 75], "chosen_for": "being typical", "outcome": "The path has one saddle. The products' lowest form is 0.10 eV under the path's own end.", "over_the_free_gas_and_the_bare_film_eV": {"before the top": {"r²SCAN+rVV10": -0.09, "r²SCAN": -0.03, "rev-vdW-DF2": -0.11, "PBE0-D3(BJ)": -0.12}, "top": {"r²SCAN+rVV10": 2.68, "r²SCAN": 2.77, "rev-vdW-DF2": 2.59, "PBE0-D3(BJ)": 2.64}, "products": {"r²SCAN+rVV10": 1.29, "r²SCAN": 1.39, "rev-vdW-DF2": 1.23, "PBE0-D3(BJ)": 1.19}}, "barrier_eV": {"r²SCAN+rVV10": 2.77, "r²SCAN": 2.8, "rev-vdW-DF2": 2.71, "PBE0-D3(BJ)": 2.75}, "r²SCAN+rVV10": {"zero-point_energies_to_add_eV": {"before the top": 0.03, "top": 0.13, "products": 0.25}, "top's_imaginary_wavenumber_with_the_rest_of_the_film_held_per_cm": 721, "bare_film": {"M's_neighbours_Å": "O 1.61, O 1.61, O 1.61, O 1.62", "X's_neighbours_Å": "Si 1.61, Si 1.62", "angles_at_X_from_M_degrees": [145], "distances_Å": {"M–X": 1.61}, "Bader_charges": {"M": 3.27, "X": -1.64}, "gap_at_Γ_eV": {"r²SCAN+rVV10": 6.12, "PBE0-D3(BJ)": 7.88}}, "before the top": {"distances_Å": {"M–X": 1.61, "M–Y": 3.89, "Y–H": 0.75, "X–H": 4.63}, "Bader_charges": {"M": 3.27, "X": -1.64, "Y": 0.02, "H": -0.02}, "Y's_neighbours_Å": "H 0.75", "gap_at_Γ_eV": {"r²SCAN+rVV10": 6.18, "PBE0-D3(BJ)": 7.97}}, "top": {"distances_Å": {"M–X": 1.85, "M–Y": 1.67, "Y–H": 1.21, "X–H": 1.08}, "Bader_charges": {"M": 3.22, "X": -1.54, "Y": -0.62, "H": 0.57}, "gap_at_Γ_eV": {"r²SCAN+rVV10": 5.58, "PBE0-D3(BJ)": 7.3}}, "products": {"distances_Å": {"M–X": 3.28, "M–Y": 1.46, "Y–H": 2.41, "X–H": 0.97}, "Bader_charges": {"M": 3.12, "X": -1.48, "Y": -0.66, "H": 0.66}, "Y's_neighbours_Å": "Si 1.46", "gap_at_Γ_eV": {"r²SCAN+rVV10": 6.15, "PBE0-D3(BJ)": 7.91}}, "atoms_about_M_at_the_top_Å": "Si(M) 0.00 0.00 0.00; O 0.97 -1.30 0.12; O 0.74 1.46 -0.12; O -0.57 -0.17 -1.55; H(Y) 0.08 0.07 1.67; O(X) -1.73 0.00 0.64; H(H) -1.12 0.05 1.53; Si 0.76 2.71 0.92; Si -3.20 0.81 0.61; O -0.75 2.98 1.44; O 1.71 2.48 2.20; O -2.96 2.34 0.17; H -1.22 -1.32 3.60; O -4.20 0.06 -0.38; O -3.70 0.74 2.13", "rates": {"25 °C": {"log10_prefactor_per_s": 8.9, "log10_rate_once_there_per_s": -37.9, "log10_rate_at_1_bar_per_s": -39.9, "its_range_over_the_methods": [-41.5, -38.5], "free_energy_of_reaction_eV": 1.84}, "400 °C": {"log10_prefactor_per_s": 9.0, "log10_rate_once_there_per_s": -11.7, "log10_rate_at_1_bar_per_s": -14.1, "its_range_over_the_methods": [-14.8, -13.4], "free_energy_of_reaction_eV": 2.32}, "900 °C": {"log10_prefactor_per_s": 8.9, "log10_rate_once_there_per_s": -3.0, "log10_rate_at_1_bar_per_s": -5.3, "its_range_over_the_methods": [-5.7, -4.9], "free_energy_of_reaction_eV": 2.95}}}}, {"cell": 3, "atoms_M_and_X": [27, 67], "chosen_for": "a low top", "outcome": "The path has one saddle. The products' lowest form is 0.22 eV under the path's own end.", "over_the_free_gas_and_the_bare_film_eV": {"before the top": {"r²SCAN+rVV10": 0.05, "r²SCAN": 0.13, "rev-vdW-DF2": 0.07, "PBE0-D3(BJ)": 0.03}, "top": {"r²SCAN+rVV10": 2.42, "r²SCAN": 2.5, "rev-vdW-DF2": 2.35, "PBE0-D3(BJ)": 2.36}, "products": {"r²SCAN+rVV10": 1.21, "r²SCAN": 1.3, "rev-vdW-DF2": 1.21, "PBE0-D3(BJ)": 1.1}}, "barrier_eV": {"r²SCAN+rVV10": 2.36, "r²SCAN": 2.37, "rev-vdW-DF2": 2.28, "PBE0-D3(BJ)": 2.33}, "r²SCAN+rVV10": {"zero-point_energies_to_add_eV": {"before the top": 0.06, "top": 0.12, "products": 0.24}, "top's_imaginary_wavenumber_with_the_rest_of_the_film_held_per_cm": 830, "bare_film": {"M's_neighbours_Å": "O 1.63, O 1.64, O 1.65, C 1.84", "X's_neighbours_Å": "Si 1.63, Si 1.64", "angles_at_X_from_M_degrees": [134], "distances_Å": {"M–X": 1.63}, "Bader_charges": {"M": 3.14, "X": -1.64}, "gap_at_Γ_eV": {"r²SCAN+rVV10": 6.12, "PBE0-D3(BJ)": 7.88}}, "before the top": {"distances_Å": {"M–X": 1.63, "M–Y": 3.32, "Y–H": 0.74, "X–H": 2.55}, "Bader_charges": {"M": 3.14, "X": -1.64, "Y": -0.01, "H": 0.01}, "Y's_neighbours_Å": "H 0.74", "gap_at_Γ_eV": {"r²SCAN+rVV10": 6.18, "PBE0-D3(BJ)": 7.96}}, "top": {"distances_Å": {"M–X": 1.84, "M–Y": 1.7, "Y–H": 1.23, "X–H": 1.08}, "Bader_charges": {"M": 3.07, "X": -1.54, "Y": -0.62, "H": 0.57}, "gap_at_Γ_eV": {"r²SCAN+rVV10": 5.31, "PBE0-D3(BJ)": 6.95}}, "products": {"distances_Å": {"M–X": 3.17, "M–Y": 1.47, "Y–H": 2.95, "X–H": 0.97}, "Bader_charges": {"M": 3.0, "X": -1.47, "Y": -0.67, "H": 0.65}, "Y's_neighbours_Å": "Si 1.47", "gap_at_Γ_eV": {"r²SCAN+rVV10": 6.0, "PBE0-D3(BJ)": 7.74}}, "atoms_about_M_at_the_top_Å": "Si(M) 0.00 0.00 0.00; O -0.31 -1.56 0.45; H(Y) -0.85 -0.31 -1.44; O 0.43 0.64 1.52; O(X) -1.43 1.17 -0.07; C 1.51 0.40 -1.00; H(H) -1.53 0.62 -1.00; H 1.82 -0.49 -1.56; H 1.27 1.16 -1.75; H 2.36 0.75 -0.40; Si -0.87 -2.21 1.82; Si -1.67 2.81 0.24; H -3.12 -1.23 -1.61; C -0.26 3.75 -0.45; O -1.83 2.99 1.83; H -2.52 0.79 -3.40; O -3.06 3.16 -0.49", "rates": {"25 °C": {"log10_prefactor_per_s": 10.8, "log10_rate_once_there_per_s": -29.2, "log10_rate_at_1_bar_per_s": -35.2, "its_range_over_the_methods": [-36.7, -34.1], "free_energy_of_reaction_eV": 1.75}, "400 °C": {"log10_prefactor_per_s": 10.7, "log10_rate_once_there_per_s": -7.0, "log10_rate_at_1_bar_per_s": -12.0, "its_range_over_the_methods": [-12.6, -11.5], "free_energy_of_reaction_eV": 2.21}, "900 °C": {"log10_prefactor_per_s": 10.5, "log10_rate_once_there_per_s": 0.4, "log10_rate_at_1_bar_per_s": -4.1, "its_range_over_the_methods": [-4.4, -3.8], "free_energy_of_reaction_eV": 2.83}}}}, {"cell": 3, "atoms_M_and_X": [27, 82], "chosen_for": "a low top", "outcome": "The path has one saddle.", "over_the_free_gas_and_the_bare_film_eV": {"before the top": {"r²SCAN+rVV10": 0.06, "r²SCAN": 0.13, "rev-vdW-DF2": 0.09, "PBE0-D3(BJ)": 0.02}, "top": {"r²SCAN+rVV10": 2.43, "r²SCAN": 2.51, "rev-vdW-DF2": 2.35, "PBE0-D3(BJ)": 2.38}, "products": {"r²SCAN+rVV10": 1.07, "r²SCAN": 1.15, "rev-vdW-DF2": 1.02, "PBE0-D3(BJ)": 0.98}}, "barrier_eV": {"r²SCAN+rVV10": 2.37, "r²SCAN": 2.38, "rev-vdW-DF2": 2.26, "PBE0-D3(BJ)": 2.37}, "r²SCAN+rVV10": {"zero-point_energies_to_add_eV": {"before the top": 0.07, "top": 0.11, "products": 0.23}, "top's_imaginary_wavenumber_with_the_rest_of_the_film_held_per_cm": 894, "bare_film": {"M's_neighbours_Å": "O 1.63, O 1.64, O 1.65, C 1.84", "X's_neighbours_Å": "Si 1.63, Si 1.64", "angles_at_X_from_M_degrees": [127], "distances_Å": {"M–X": 1.64}, "Bader_charges": {"M": 3.14, "X": -1.64}, "gap_at_Γ_eV": {"r²SCAN+rVV10": 6.12, "PBE0-D3(BJ)": 7.88}}, "before the top": {"distances_Å": {"M–X": 1.64, "M–Y": 3.32, "Y–H": 0.74, "X–H": 2.52}, "Bader_charges": {"M": 3.14, "X": -1.64, "Y": -0.01, "H": 0.01}, "Y's_neighbours_Å": "H 0.74", "gap_at_Γ_eV": {"r²SCAN+rVV10": 6.17, "PBE0-D3(BJ)": 7.95}}, "top": {"distances_Å": {"M–X": 1.87, "M–Y": 1.7, "Y–H": 1.21, "X–H": 1.09}, "Bader_charges": {"M": 3.07, "X": -1.54, "Y": -0.61, "H": 0.57}, "gap_at_Γ_eV": {"r²SCAN+rVV10": 5.45, "PBE0-D3(BJ)": 7.11}}, "products": {"distances_Å": {"M–X": 3.66, "M–Y": 1.48, "Y–H": 2.08, "X–H": 0.96}, "Bader_charges": {"M": 3.02, "X": -1.45, "Y": -0.68, "H": 0.63}, "Y's_neighbours_Å": "Si 1.48", "gap_at_Γ_eV": {"r²SCAN+rVV10": 6.08, "PBE0-D3(BJ)": 7.83}}, "atoms_about_M_at_the_top_Å": "Si(M) 0.00 0.00 0.00; O -1.24 1.08 -0.09; O 0.55 0.35 1.56; H(Y) -0.70 -0.84 -1.31; C 1.53 0.31 -1.00; O(X) -0.38 -1.76 0.53; H(H) -0.76 -1.71 -0.48; H 1.26 0.75 -1.97; H 2.04 -0.63 -1.22; H 2.24 0.97 -0.49; Si -0.91 -2.42 1.97; O -1.03 -1.18 2.99; H -3.02 -1.30 -1.32; H 0.96 -3.34 -1.46; H -2.39 0.59 -3.09; O -2.31 -3.15 1.65; O 0.20 -3.48 2.48; H -0.69 -2.52 -3.64", "rates": {"25 °C": {"log10_prefactor_per_s": 11.1, "log10_rate_once_there_per_s": -28.9, "log10_rate_at_1_bar_per_s": -35.3, "its_range_over_the_methods": [-36.7, -34.0], "free_energy_of_reaction_eV": 1.58}, "400 °C": {"log10_prefactor_per_s": 11.0, "log10_rate_once_there_per_s": -6.8, "log10_rate_at_1_bar_per_s": -11.9, "its_range_over_the_methods": [-12.6, -11.4], "free_energy_of_reaction_eV": 2.02}, "900 °C": {"log10_prefactor_per_s": 10.8, "log10_rate_once_there_per_s": 0.6, "log10_rate_at_1_bar_per_s": -4.0, "its_range_over_the_methods": [-4.4, -3.7], "free_energy_of_reaction_eV": 2.61}}}}], "run_times": ["r²SCAN+rVV10 relaxation of the film alone, in VASP, 3 runs (144 atoms): 359 to 637 s each on 16 vCPUs (AMD EPYC, Intel Xeon).", "a search for the reaction's paths with the learned potential PET-MAD and D3(BJ), 3 runs (146 atoms): 4,419 to 5,438 s each on 8 vCPUs (AMD EPYC).", "r²SCAN+rVV10 search for the saddle and its two sides, in VASP, with the learned potential PET-MAD choosing the steps, 6 runs (146 atoms): 2,042 to 2,918 s each on 16 vCPUs (AMD EPYC, Intel Xeon).", "r²SCAN+rVV10 relaxation of the products, in VASP, with the learned potential PET-MAD choosing the steps, 6 runs (146 atoms): 248 to 530 s each on 16 vCPUs (AMD EPYC, Intel Xeon).", "single points in r²SCAN+rVV10, then rev-vdW-DF2, then r²SCAN, then PBE0-D3(BJ), in VASP, 21 runs (2 to 146 atoms): 162 to 2,142 s each on 16 vCPUs (AMD EPYC, Intel Xeon).", "r²SCAN+rVV10 vibrations of the reacting atoms, by finite differences, in VASP, 24 runs (144 to 146 atoms): 657 to 2,850 s each on 16 vCPUs (AMD EPYC, Intel Xeon).", "r²SCAN+rVV10 single points with no spin, opposed spins and as a triplet, in VASP, 12 runs (146 atoms): 458 to 1,255 s each on 16 vCPUs (AMD EPYC, Intel Xeon).", "r²SCAN+rVV10 relaxation of the film once the gas is taken out, in VASP, with the learned potential PET-MAD choosing the steps, 6 runs (144 atoms): 251 to 568 s each on 16 vCPUs (AMD EPYC, Intel Xeon).", "r²SCAN+rVV10 relaxation and vibrations of the free gas, in VASP (2 atoms): 198 s on 16 vCPUs (AMD EPYC)."]}